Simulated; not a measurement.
{"formula": "Na2CaZnBi2", "space_group": "Pmc2_1", "property": "electric field gradients and quadrupole couplings", "method": {"name": "r²SCAN+rVV10", "program": "dft", "known_error": "In our tests on 74 crystals, 83 quadrupole couplings of various elements lay typically 10% from the measured ones, and within 25% four times in five, though small ones can be far off."}, "notes": ["The gradients are for atoms at rest. Vzz is the tensor's principal value of largest size. A coupling is the size of eQVzz/h, for the isotope's tabulated quadrupole moment Q (Stone, IAEA, INDC(NDS)-0833, 2021, and for Bi arXiv:2503.19488). A site's number counts its element's sites in the structure's order. The gradients are calculated with harder PAW data than usual, which can change the gradients at elements other than Bi by about a tenth.", "Spin–orbit coupling is left out, which can move the gradients at and beside Bi. In our tests it moved some heavy elements' by next to nothing, and Bi's in Bi₂Se₃ by over half."], "caution": "Some of these results are doubtful; see the notes after them.", "values": {"sites": {"Na1": {"Vzz_1e21_V_per_m2": -0.49, "asymmetry": 0.81, "isotope": "23Na", "quadrupole_coupling_size_MHz": 1.23, "highest_NQR_line_MHz": 0.678}, "Na2": {"Vzz_1e21_V_per_m2": 0.19, "asymmetry": 0.21, "isotope": "23Na", "quadrupole_coupling_size_MHz": 0.466, "highest_NQR_line_MHz": 0.234}, "Ca": {"Vzz_1e21_V_per_m2": 0.81, "asymmetry": 0.46, "isotope": "43Ca", "quadrupole_coupling_size_MHz": 0.8, "highest_NQR_line_MHz": 0.168}, "Zn": {"Vzz_1e21_V_per_m2": 2.32, "asymmetry": 0.93, "isotope": "67Zn", "quadrupole_coupling_size_MHz": 6.84, "highest_NQR_line_MHz": 1.83}, "Bi1": {"Vzz_1e21_V_per_m2": -39.2, "asymmetry": 0.61, "Vzz_axis": "at 88° to its shortest bond (to Zn)", "isotope": "209Bi", "quadrupole_coupling_size_MHz": 400, "highest_NQR_line_MHz": 64.5}, "Bi2": {"Vzz_1e21_V_per_m2": -41.0, "asymmetry": 0.8, "Vzz_axis": "along a", "isotope": "209Bi", "quadrupole_coupling_size_MHz": 418, "highest_NQR_line_MHz": 65.9}}}, "structure": {"cell": {"a": 4.666, "b": 9.007, "c": 7.843}, "sites": [["Na", "2a", 0, 0.1616, 0], ["Na", "2b", 0.5, 0.0792, 0.3207], ["Ca", "2a", 0, 0.4559, 0.3523], ["Zn", "2b", 0.5, 0.3228, 0.7029], ["Bi", "2a", 0, 0.1726, 0.6045], ["Bi", "2b", 0.5, 0.3773, 0.0729]], "relaxed_in": "r²SCAN+rVV10", "starting_structure": "a calculated one from the Alexandria database"}, "ground_state": {"method": "r²SCAN+rVV10", "program": "dft", "energy_above_hull_meV_per_atom": 0, "magnetic_order": "none"}, "notes_on_the_results": {"notes": ["By Löwdin's projections, Bi1's p orbital along the axis of Vzz holds 1.61 electrons, and the two across it 1.47 each on average; Bi2's p orbital along the axis of Vzz holds 1.54 electrons, and the two across it 1.45 each on average. These counts move charge from anions to cations, so they compare only between sites with like neighbours, and to about 0.03 electron. In our tests an imbalance of under 0.2 electron followed the gradient poorly.", "At Na1, Na2, Ca and Zn, a coarser mesh of k-points may change the gradient by up to a quarter, or by 0.04 × 10²¹ V/m² where it is small.", "Where the asymmetry is near 1, Vzz's sign and axis say little.", "The remaining notes are on the crystal's structure and ground state.", "The ground state's bands, in r²SCAN+rVV10, touch or overlap only slightly, and that functional can close a real gap."]}, "run_times": {"this_property": ["r²SCAN+rVV10 single point with electric field gradients, 2 runs (12 atoms, 800 eV cutoff): 34 s (280 k-points) and 1.9 min (588 k-points) on 16 vCPUs.", "r²SCAN+rVV10 single point (12 atoms, 280 k-points): 14 s on 16 vCPUs (AMD EPYC).", "Together these used 43 vCPU-minutes."]}}